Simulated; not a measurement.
{"formula": "Rb5F6", "space_group": "C2/m", "property": "electric field gradients and quadrupole couplings", "method": {"name": "r²SCAN", "program": "dft", "known_error": "In our tests on 74 crystals, none a known magnet or with a U, 83 quadrupole couplings lay typically 10% from the measured ones, but small ones can be far off, and in four salts with nearly degenerate d orbitals Fe's Mössbauer splittings were mostly 1.6 to 3 times too large."}, "notes": ["The gradients are for atoms at rest. Vzz is the tensor's principal value of largest size. A coupling is the size of eQVzz/h, for the isotope's tabulated quadrupole moment Q (Stone, IAEA, INDC(NDS)-0833, 2021). A site's number counts its element's sites in the structure's order.", "The gradients are those of the magnetic state, whose order, uneven filling of the orbitals or slight distortion can give a site a gradient or an asymmetry that the structure's symmetry forbids. Where it makes a site's atoms differ, the largest is given. An NQR line leaves out the hyperfine field of that order, which would split it.", "The remaining notes are on the crystal's structure and ground state.", "r²SCAN can give a metal moments that are too large, or that the real one lacks, and can choose the wrong order."], "caution": "Some of these results are doubtful; see the notes after them.", "values": {"sites": {"Rb1": {"Vzz_1e21_V_per_m2": 1.93, "asymmetry": 0.74, "Vzz_axis": "at 78° to its shortest bond (to F)", "isotope": "87Rb", "quadrupole_coupling_size_MHz": 6.24, "highest_NQR_line_MHz": 3.39}, "Rb2": {"Vzz_1e21_V_per_m2": 2.43, "asymmetry": 0.57, "Vzz_axis": "at 80° to its shortest bond (to F)", "isotope": "87Rb", "quadrupole_coupling_size_MHz": 7.85, "highest_NQR_line_MHz": 4.13}, "Rb3": {"Vzz_1e21_V_per_m2": 0.99, "asymmetry": 0.64, "Vzz_axis": "at 13° to its shortest bond (to F)", "isotope": "87Rb", "quadrupole_coupling_size_MHz": 3.21, "highest_NQR_line_MHz": 1.71}, "F1": {"Vzz_1e21_V_per_m2": 7.94, "asymmetry": 0.01}, "F2": {"Vzz_1e21_V_per_m2": 8.1, "asymmetry": 0.08}}}, "structure": {"cell": {"a": 6.932, "b": 12.175, "c": 6.753, "beta": 107.32}, "sites": [["Rb", "2a", 0, 0, 0], ["Rb", "4g", 0, 0.3472, 0], ["Rb", "4h", 0, 0.1701, 0.5], ["F", "4i", 0.2269, 0, 0.7514], ["F", "8j", 0.2279, 0.1803, 0.2276]], "relaxed_in": "r²SCAN", "starting_structure": "a calculated one from the Alexandria database"}, "ground_state": {"method": "r²SCAN", "program": "dft", "energy_above_hull_meV_per_atom": 87, "magnetic_order": "ferromagnetic", "kind_of_order_is_decided_in_this_method": false}, "notes_on_the_results": {"notes": ["At F1 and F2, a coarser mesh of k-points may change the gradient by up to a quarter, or by 0.04 × 10²¹ V/m² where it is small.", "The remaining notes are on the crystal's structure and ground state.", "The magnetic order is undecided, since the lowest states are too close to rank with confidence.", "The crystal's carriers and moments are those of holes in its anions' p bands. A functional without exact exchange spreads such holes too far, and so can a hybrid on the same symmetric structure. A real crystal would probably trap them, on single anions or in bonds between two, and not be a magnetic metal."]}, "run_times": {"this_property": ["r²SCAN single point with electric field gradients, 2 runs (11 atoms, spin-polarised): 79 s (320 k-points) and 2.7 min (810 k-points) on 16 vCPUs (Intel Xeon)."]}}